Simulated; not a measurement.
{"formula": "RbTlPtF6", "space_group": "P312", "property": "Bader charges", "method": {"name": "r²SCAN, with Bader's analysis of the density", "program": "our DFT code", "known_error": "In our tests on over 100 crystals, our DFT code's and VASP's mean charges of an element differed by 0.01 e in the median, and by about 0.3 e at most, in perchlorates, where our DFT code's match a calculation with all the electrons."}, "notes": ["A Bader charge is not an oxidation state: in a salt it's usually smaller, and in an alloy it also counts how the atoms share the space.", "Our own script averages the atoms' charges, and gives any maximum of the density on a bond between two like atoms of a non-metal or metalloid to those atoms.", "The values leave out spin–orbit coupling.", "The remaining notes are on the crystal's structure and ground state.", "In our tests on compounds of Rh, Ir, Pd, Pt or Au with oxygen or a halogen, the gap in r²SCAN was typically 30 to 50% narrower than HSE06's, which may itself be too wide.", "With spin–orbit coupling a gap in r²SCAN is usually too narrow, so it needn't be nearer the real one than the gap without."], "structure": {"cell": {"a": 6.442, "c": 5.208}, "sites": [["Rb", "1a", 0, 0, 0], ["Tl", "1d", "1/3", "2/3", 0.5], ["Pt", "1f", "2/3", "1/3", 0.5], ["F", "6l", 0.4154, 0.0865, 0.7125]], "relaxed_in": "r²SCAN", "starting_structure": "a calculated one from the Alexandria database"}, "values": {"mean_charges_e": {"Rb": 0.94, "Tl": 0.9, "Pt": 2.02, "F": -0.64}, "mean_basin_volumes_Å3": {"Rb": 28.5, "Tl": 31.8, "Pt": 12.4, "F": 16.8}}, "ground_state": {"method": "r²SCAN", "program": "our DFT code", "energy_above_hull_meV_per_atom": 71, "magnetic_order": "none"}, "notes_on_the_results": {"notes": ["The basins leave out 7% of the cell, where the density is under 0.001 electrons per bohr³."]}, "run_times": {"this_property": ["Our DFT code, r²SCAN single point with Bader charges (9 atoms, 252 k-points): 15 s on 4 vCPUs (Intel Xeon)."]}}